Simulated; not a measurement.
{"formula": "CsGaVF6", "space_group": "P312", "property": "effective masses", "method": {"name": "r²SCAN+U without spin–orbit coupling or phonons, as the bare bands' conductivity masses, averaged over each edge's carriers at 300 K", "program": "The DFT code and BoltzTraP2 26.3.1"}, "notes": ["A carrier's mass is the harmonic mean over directions.", "The distance to the next band is the least at one k-point, among the states within 0.1 eV of the edge.", "The masses are averaged over magnetic domains.", "The moments are held in their order, which a real crystal may have lost at 300 K. Another order, even of nearly the same energy, can halve or double a heavy mass.", "Values are capped at 50 mₑ. A heavier mass is only rough, and the interpolation's noise can make it far too light.", "These masses can depend strongly on the U, and with the same U two codes differed by a quarter in one of our tests. Real carriers in such a crystal may hop as small polarons, which are left out.", "The remaining notes are on the crystal's structure and ground state.", "In our tests on five chlorides and bromides, the gap in r²SCAN with a U was up to 1.5 eV too narrow. We have tested no fluoride, whose gap may be several eV too narrow.", "r²SCAN+U can choose the wrong magnetic order, or give one to a crystal that really has none."], "caution": "Some of these results are doubtful; see the notes after them.", "structure": {"cell": {"a": 5.374, "c": 6.5}, "sites": [["Cs", "1a", 0, 0, 0], ["Ga", "1d", "1/3", "2/3", 0.5], ["V", "1f", "2/3", "1/3", 0.5], ["F", "6l", 0.0262, 0.3895, 0.3357]], "relaxed_in": "r²SCAN+U (U = 1 eV on V)", "starting_structure": "a calculated one from the Alexandria database"}, "values": {"electron_mass_mₑ": 0.6, "electron_masses_by_direction_mₑ": {"in the ab plane": 0.58, "along c": 0.64}, "electron_density_of_states_mass_mₑ": 0.59, "effective_density_of_conduction_states_at_300_K_per_cm3": 1.1e+19, "distance_to_the_next_conduction_band_of_its_spin_eV": 1.41, "hole_mass_mₑ": "over 50", "hole_masses_by_direction_mₑ": {"in the ab plane": "over 50", "along c": "over 50"}, "hole_density_of_states_mass_mₑ": 36, "effective_density_of_valence_states_at_300_K_per_cm3": 5.5e+21, "distance_to_the_next_valence_band_of_its_spin_eV": 0.0}, "ground_state": {"method": "r²SCAN+U", "program": "dft", "energy_above_hull_meV_per_atom": 32, "magnetic_order": "antiferromagnetic", "kind_of_order_is_decided_in_this_method": false}, "notes_on_the_results": {"notes": ["Holes: 74 mₑ in the ab plane and 1100 along c, with a harmonic mean of 110. Their density-of-states mass, with all bands and valleys, is 36.4 mₑ. At the edge's own wavevector, the next band of its spin lies 0.05 eV lower. Among the states within 0.1 eV of the edge, that vertical distance falls to zero.", "The magnetic cell is twice as large as the crystal's primitive cell. That folds the bands, so the next band can be the same one, brought from another wavevector.", "The interpolation failed our checks on a uniform k-mesh of 168 points, so these masses are from one of 450, with any finer points near the band edges.", "The remaining notes are on the crystal's structure and ground state.", "The magnetic order is undecided, since the lowest states are too close to rank with confidence.", "The gap depends on the order: in r²SCAN+U and on the same k-points, another state, with a net moment of 3.0 μB per formula unit, has a gap that is 0.06 eV narrower."], "on_the_method": {"known_error": "We have no test on magnets or on bands as narrow as its holes', whose masses depend strongly on the functional and the U, and whose real carriers often hop as small polarons."}}, "run_times": {"this_property": ["r²SCAN+U single point with band energies, 12 runs (18 atoms, 162 k-points, spin-polarised): from 37 s (bands at 154 k-points) to 4.0 min (bands at 320 k-points) on 16 vCPUs, summing to 18 min.", "BoltzTraP2, band interpolation and Boltzmann transport, 2 runs (18 atoms, 8 bands): 5 s (290 irreducible k-points) and 11 s (822 irreducible k-points) on 4 vCPUs (AMD EPYC).", "Together these used 4.7 vCPU-hours."]}}